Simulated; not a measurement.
{"formula": "PbFe(SeO4)2", "space_group": "C2/m", "property": "altermagnetism and spin splitting", "method": {"name": "r²SCAN+U (U = 2.5 eV on Fe)", "program": "dft", "known_error": "Its classing of a given order agreed with a second analysis for all 137 antiferromagnets in our tests, so it is as sure as the calculated order and structure."}, "notes": ["These values belong to the calculated collinear order, which may well not be the real one, and another order would have others.", "In the calculated order, spins are opposed in half of the Fe–Fe pairs at 5.03 Å and in all at 5.61 Å. The real crystal's pattern can be another.", "The values leave out spin–orbit coupling.", "The remaining notes are on the crystal's structure and ground state.", "In our tests on oxides, the gap in r²SCAN with a U missed measured ones by 0.5 eV on average, and was about as often too wide as too narrow.", "With spin–orbit coupling a gap in r²SCAN+U is usually too narrow, so it needn't be nearer the real one than the gap without.", "r²SCAN+U can choose the wrong magnetic order, or give one to a crystal that really has none."], "values": {"is_altermagnet": false, "largest_spin_moment_within_a_sphere_μB": 3.44}, "structure": {"cell": {"a": 8.346, "b": 5.61, "c": 7.545, "beta": 94.3}, "sites": [["Pb", "2a", 0, 0, 0], ["Fe", "2c", 0, 0, 0.5], ["Se", "4i", 0.3704, 0, 0.7185], ["O", "4i", 0.2432, 0, 0.5436], ["O", "4i", 0.2935, 0, 0.9127], ["O", "8j", 0.016, 0.257, 0.2872]], "relaxed_in": "r²SCAN+U (U = 2.5 eV on Fe)", "starting_structure": "a calculated one, made by putting other elements into a structure from the Materials Project or the Crystallography Open Database and relaxing it with the learned potential PET-OMat"}, "ground_state": {"method": "r²SCAN+U", "program": "dft", "energy_above_hull_meV_per_atom": 54, "magnetic_order": "antiferromagnetic"}, "notes_on_the_results": {"notes": ["It isn't an altermagnet, since a translation takes one spin's atoms to the other's, which makes the two spins' bands the same at every k-point. None of the orders that were searched is one."]}}